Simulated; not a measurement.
{"step": "HN(CH3)2* → N(CH3)2* + H*", "face": "C54-TiSi₂(131)", "about": "Part of a network of reactions for the thermal atomic layer deposition of TiSi2 on itself. The slab was cut from the crystal at rev-vdW-DF2's lattice (a = 4.805, b = 8.267, c = 8.541 Å), and is 7.5 Å thick, with its lowest 50% of atoms held and Si and Ti outermost. In rev-vdW-DF2 its surface energy is 10% above that of the lowest face that was tried, (111), at chemical potentials midway between those of the film's equilibria with its two neighbouring solids. In rev-vdW-DF2's tests of this slab with Cl, CO and an adatom, a finer k-mesh than the energies' moved an energy of adsorption by up to 0.01 eV (0.8%), a wider cell (where the site was the same) by 0.008 eV (0.5%), and more held layers by 0.01 eV (0.7%), where the percentages are of those energies' mean size. By rev-vdW-DF2's static energies this ending would take up more Si even at the film's Si-poor limit, so a lone fragment here binds to a face that would probably be partly covered. The film is taken to be this form of the crystal, though it may grow in another, or be amorphous.", "method": "Plane-wave PAW DFT in our DFT code. rev-vdW-DF2 made the structures and vibrations, from starts that learned potentials proposed, and r²SCAN+rVV10, optB88-vdW and RPBE are single points on those structures. optB88-vdW is close kin to rev-vdW-DF2, so their agreement shows little, and RPBE has no dispersion, so it binds large fragments too weakly. A star marks what is adsorbed. Each fragment is alone in its cell on a clean face, where a film that grows is crowded and rough. Energies are electronic, with no zero-point energy unless they say so. The slab is Ti24Si48, with its lowest 36 atoms held, in a cell of 1.11 nm² by 25 Å, with a dipole correction. Its k-mesh is 2×2 shifted for structures and 3×3 shifted for energies, which are extrapolated from a Gaussian smearing of 0.2 eV. Each energy had a search for lower electronic states. rev-vdW-DF2's also tested for a magnet, and the other methods have spin only where it found one. Wavenumbers are with the slab held still, so by the reduced mass the stretch of a bond to one of its atoms is too low, by up to about half where that atom is much the lighter. Reactants and products are each at their lowest found, and apart, from runs that aren't among those timed here. Free molecules and solids were relaxed in rev-vdW-DF2 too, in cells and meshes of their own, and each method has one cutoff for them and the slab. Atoms count as bonded within 1.22 times the sum of their covalent radii plus 0.1 Å, and hollows of different stacking aren't told apart.", "search": "The learned potential PET-MAD began 18 scans and 40 guesses with the bonds half made, and refined the lowest, which it also tried at 24 other places. Another learned potential climbed from 32 copies of the lowest tops. DFT tried 3 of the lowest paths, and a lower one may exist. Moves between sites and conformers are taken to be faster than the step. One calculator jumped between all these structures, which is the likely cause of any warning on its trajectory's energy.", "known_errors": ["Against 15 barriers of small molecules on Ru, Rh, Ir and NiAl, derived from measurements (three are those of functionals that match molecular beams, one of them RPBE), the mean absolute error was 0.41 eV (46% of the mean size) in rev-vdW-DF2, 0.50 (55%) in r²SCAN+rVV10, 0.35 (39%) in optB88-vdW and 0.16 (18%) in RPBE. On average rev-vdW-DF2 put the 7 from the gas 0.56 eV (77%) too low, the 5 splittings on the surface 0.29 eV (31%) too low and the 3 recombinations 0.28 eV (22%) too high. In rev-vdW-DF2, 29 differences between them of over 0.2 eV (0.87 on average) were 58% off, and 86% had the right sign. So rev-vdW-DF2 missed our pass mark (0.2 eV and 25%, with differences under 50% off and 85% right in sign). RPBE met it. Trends between faces are barely tested. No measured case had a halogen, a precursor or a large ligand, or was on Mo or a silicide.", "A random 162 steps were searched again on PET-MAD alone, about three times as hard and from another seed. In rev-vdW-DF2 its top was over 0.1 eV lower (about 14% of a typical barrier) in 24, and that much higher in 11. Only 10 of the lower ones were converged saddles that lead to the products, and those were at most 0.5 eV lower.", "As a test of the program alone, VASP made r²SCAN+rVV10 single points on the same structures for 1099 steps of smaller fragments without spin. Its barriers differed from our DFT code's by a mean 0.004 eV (0.6% of their mean size), and by at most 0.03."], "outcome": "The top is a saddle that was converged on DFT's forces, with a negative curvature along its mode. DFT relaxations from its two sides gave the structures before and after it. Those could stop at 0.05 eV/Å, so either may be a shelf and no true minimum.", "top_above_the_reactants_eV": {"rev-vdW-DF2": 0.91, "r²SCAN+rVV10": 1.01, "optB88-vdW": 0.93, "RPBE": 1.0, "range": "0.10 eV, 10% of their mean size (0.10 eV without RPBE)"}, "top_above_the_free_molecule_eV": {"rev-vdW-DF2": -0.78, "r²SCAN+rVV10": -0.79, "optB88-vdW": -0.81, "RPBE": 0.06, "range": "0.87 eV, 143% of their mean size (0.03 eV without RPBE)", "signs": "differ, but only by RPBE's"}, "reaction_energy_eV": {"rev-vdW-DF2": 0.23, "r²SCAN+rVV10": 0.36, "optB88-vdW": 0.22, "RPBE": 0.32, "range": "0.14 eV, 50% of their mean size (0.14 eV without RPBE)", "signs": "agree"}, "rates": {"about": "By transition-state theory, at kT/h over the highest in free energy of the top and the two sides, with no tunnelling, diffusion or count of equivalent paths. Where two fragments meet, a constant is per site, and is to be multiplied by both coverages. The adsorbate's atoms vibrate harmonically on a rigid slab, with imaginary modes and those under 50 cm⁻¹ raised to that, which understates the entropy of what is loosely bound.", "°C": [200, 300, 400], "forward": {"rev-vdW-DF2_zero_point_change_to_the_top_eV": -0.23, "rev-vdW-DF2_prefactor_over_the_top_at_300_°C_per_s": "5.2e+12", "log10_rate_constant_per_s": {"rev-vdW-DF2": [5.4, 6.7, 7.7], "r²SCAN+rVV10": [4.4, 5.9, 7.0], "optB88-vdW": [5.1, 6.5, 7.5], "RPBE": [4.5, 6.0, 7.0], "range": [1.0, 0.8, 0.7], "range_without_RPBE": [1.0, 0.8, 0.7]}}, "backward": {"rev-vdW-DF2_zero_point_change_to_the_top_eV": -0.02, "rev-vdW-DF2_prefactor_over_the_top_at_300_°C_per_s": "3.0e+12", "log10_rate_constant_per_s": {"rev-vdW-DF2": [5.4, 6.7, 7.6], "r²SCAN+rVV10": [5.7, 6.9, 7.8], "optB88-vdW": [5.0, 6.3, 7.3], "RPBE": [5.5, 6.7, 7.6], "range": [0.7, 0.6, 0.5], "range_without_RPBE": [0.7, 0.6, 0.5]}}, "from_the_gas": {"about": "Of an ideal gas that is trapped at every collision, and then either leaves or takes this step, on 15 sites a nm².", "collisions_per_site_and_s_at_10_Pa": [12000.0, 11000.0, 10000.0], "log10_chance_per_collision": {"rev-vdW-DF2": [0.0, 0.0, 0.0], "r²SCAN+rVV10": [0.0, 0.0, 0.0], "optB88-vdW": [0.0, 0.0, 0.0], "RPBE": [-3.2, -3.2, -3.1], "range": [3.2, 3.2, 3.1], "range_without_RPBE": [0.0, 0.0, 0.0]}}}, "in_rev-vdW-DF2": {"apart": {"HN(CH3)2*": "N to 1 Ti", "N(CH3)2*": "N to 1 Ti", "H*": "H to 2 Ti"}, "along_the_path": {"before": {"eV_against_the_top_on_the_structures_mesh": -0.91, "parting_N5–H6_Å": 1.03, "bonded": "N to 1 Ti"}, "top": {"eV_against_the_top_on_the_structures_mesh": 0.0, "parting_N5–H6_Å": 1.51, "bonded": "N to 1 Ti; H to 1 Si and 1 Ti"}, "after": {"eV_against_the_top_on_the_structures_mesh": -0.35, "parting_N5–H6_Å": 2.41, "bonded": "N to 1 Ti; H to 1 Si and 1 Ti"}}, "at_the_top": {"bonds_to_the_slab_Å": {"N5–Ti(s)": [2.02], "H6–Si(s)": [1.8], "H6–Ti(s)": [1.96]}, "own_bonds_Å": {"C1–N5": 1.46, "N5–C7": 1.46}, "bader_charge_e": -0.44, "bader_charges_e": {"C1": 0.31, "N5": -1.04, "C7": 0.32}, "work_function_eV": {"clean": 4.38, "with_it": 3.93}, "d_band_centre_of_the_bonded_atoms_when_clean_eV": 0.95, "largest_move_of_a_slab_atom_Å": 0.14, "wavenumbers_cm-1": "1037i 64 84 89 162 167 202 256 384 487 913 921 1021 1061 1079 1133 1204 1210 1379 1403 1414 1422 1433 1442 2878 2885 2938 2946 2998 3017", "structure_Å": "C1 0.00 0.00 2.86; H2 -0.99 -0.07 3.34; H3 0.14 -0.89 2.24; H4 0.77 0.00 3.65; N5 0.12 1.22 2.06; H6 -1.14 1.41 1.25; C7 0.06 2.41 2.90; H8 -0.87 2.43 3.51; H9 0.92 2.41 3.60; H10 0.11 3.32 2.29; Ti(s) 0.39 1.04 0.07; Si(s) -2.25 2.14 0.04"}}, "notes": ["No barrier was sought between the gas and its adsorbed state."], "run_times": ["a search for a fragment's poses with the learned potential PET-MAD (82 atoms): 363 s on 16 vCPUs (AMD EPYC).", "a search for a step's saddles with the learned potential PET-MAD (82 atoms): 725 s on 16 vCPUs (AMD EPYC).", "rev-vdW-DF2 search for a saddle and its ends in our DFT code, with the learned potential PET-MAD choosing the steps (82 atoms): 1,568 s on 16 vCPUs (Intel Xeon).", "rev-vdW-DF2 relaxation of a slab in our DFT code (72 atoms): 31 s on 16 vCPUs (AMD EPYC).", "rev-vdW-DF2 single point on a slab in our DFT code, with a search for lower electronic states, 3 runs (72 to 82 atoms): 14 to 509 s each on 16 vCPUs (AMD EPYC, Intel Xeon).", "r²SCAN+rVV10 single point on a slab in our DFT code, with a search for lower electronic states, 2 runs (72 to 82 atoms): 104 to 166 s each on 16 vCPUs (AMD EPYC).", "optB88-vdW single point on a slab in our DFT code, with a search for lower electronic states, 2 runs (72 to 82 atoms): 31 to 93 s each on 16 vCPUs (AMD EPYC, Intel Xeon).", "RPBE single point on a slab in our DFT code, with a search for lower electronic states, 2 runs (72 to 82 atoms): 40 s each on 16 vCPUs (AMD EPYC, Intel Xeon).", "searches for saddles and their ends with a learned potential, and not DFT (82 atoms): 25 s on one shared H100.", "rev-vdW-DF2 force constants of an adsorbate by finite differences in our DFT code, 2 runs (82 atoms): 338 to 368 s each on 16 vCPUs (AMD EPYC, Intel Xeon)."]}